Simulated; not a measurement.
{"formula": "SnGeMoO6", "space_group": "P4_2nm", "property": "phonon spectrum", "method": {"name": "harmonic phonons by finite displacements in r²SCAN", "program": "The DFT code for the forces and phonopy 4.13 for the interpolation, with our own scripts for the force constants and sums", "known_error": "In our tests of r²SCAN on magnetic insulators, mostly with a U, the highest optical frequency at Γ, without any longitudinal shift, was typically 1% from the measured one and at worst 35% (17 crystals), and the entropy, which lacks the spins' part, up to 22% too low (4)."}, "notes": ["The force constants are from frozen waves at 8 distinct wavevectors, on a superlattice that is at least 9 Å across.", "Its magnetic state has less symmetry than its space group, as has any distortion that comes with it, which can split modes, and where it makes two kinds of one named point, the softer is listed.", "The LO–TO splitting is from Born charges and ε∞ found by perturbation theory with PBEsol+U, on the crystal as relaxed in PBEsol+U, with a U of 4.38 eV on Mo, so the longitudinal modes and the highest frequency are less sure than the rest.", "On a superlattice under 10 Å across the displacements may be off by 5% or more, since it has few of the long waves on which they rest.", "The sums over the modes are given whether or not the crystal survives to each temperature, and leave out anharmonicity, thermal expansion and the spins' part.", "An instability between the calculated wavevectors could be missed, as could a weak one to a uniform strain.", "The Debye temperature is that of a Debye spectrum with the same mean frequency, and can lie far from the usual one, which rests on the sound waves.", "The dispersion's lines are in the reciprocal axes of the conventional cell, and run from Γ up to the wave that doubles the primitive cell. A point with * is interpolated, which is least sure for the lowest branches, and can make a real mode imaginary. At ζ = 0 the longitudinal modes have their shift for that direction. On a superlattice under 10 Å across, a low mode with * can be off by half or more, as one was in our test of HfVGe. The moments make some equivalent directions unlike. Each line is only one of those, and its indices don't say which.", "The values leave out spin–orbit coupling.", "The remaining notes are on the crystal's structure and ground state.", "r²SCAN can choose the wrong magnetic order, or give one to a crystal that really has none."], "caution": "The crystal's structure or ground state is in some doubt; see the notes after the results.", "values": {"has_imaginary_modes": false, "highest_frequency_cm-1": 782, "optical_frequencies_at_gamma_cm-1": [116, 117, 136, 140, 142, 172, 218, 221, 226, 248, 256, 261, 269, 271, 275, 286, 288, 291, 293, 306, 308, 318, 320, 330, 351, 394, 408, 417, 424, 445, 477, 479, 504, 505, 518, 524, 533, 536, 562, 562, 594, 600, 614, 622, 634, 635, 670, 703, 737, 754, 780], "frequencies_at_zone_boundary_cm-1": {"Z": [64, 64, 71, 71, 148, 148, 161, 161, 172, 172, 209, 209, 222, 222, 263, 263, 283, 283, 290, 290, 302, 302, 312, 312, 318, 318, 338, 338, 409, 409, 442, 442, 461, 461, 493, 493, 528, 528, 540, 540, 561, 561, 595, 595, 617, 617, 633, 633, 662, 662, 717, 717, 772, 772], "M": [95, 95, 114, 114, 136, 136, 157, 157, 203, 203, 222, 222, 245, 245, 263, 263, 272, 272, 286, 286, 296, 296, 314, 314, 322, 322, 326, 326, 388, 388, 426, 426, 467, 467, 487, 487, 511, 511, 526, 526, 536, 536, 552, 552, 585, 585, 623, 623, 704, 704, 750, 750, 764, 764], "A": [99, 99, 108, 108, 146, 147, 185, 188, 195, 204, 221, 225, 234, 236, 246, 247, 261, 267, 272, 276, 296, 298, 313, 315, 321, 323, 346, 354, 368, 368, 450, 451, 460, 466, 480, 496, 508, 512, 518, 519, 525, 537, 560, 560, 587, 588, 621, 622, 700, 706, 750, 756, 760, 763], "X": [118, 124, 147, 147, 160, 161, 171, 173, 179, 180, 191, 191, 221, 229, 243, 252, 273, 275, 278, 292, 308, 312, 315, 322, 334, 336, 336, 345, 382, 387, 399, 437, 463, 465, 487, 498, 513, 513, 524, 524, 550, 558, 593, 594, 622, 624, 643, 655, 687, 697, 727, 735, 771, 776], "R": [137, 139, 145, 148, 148, 156, 171, 177, 186, 186, 201, 206, 226, 228, 243, 248, 258, 258, 280, 284, 292, 294, 300, 302, 335, 348, 356, 362, 375, 376, 425, 443, 463, 473, 478, 484, 505, 518, 522, 541, 549, 552, 593, 604, 611, 619, 639, 655, 685, 687, 740, 746, 762, 764]}, "dispersion_cm-1": {"(ζ, 0, 0)": {"ζ = 0": [0, 0, 0, 116, 117, 136, 139, 143, 172, 218, 224, 226, 249, 256, 261, 269, 274, 275, 286, 291, 292, 305, 308, 312, 320, 329, 351, 378, 396, 409, 417, 424, 450, 477, 503, 504, 513, 518, 533, 533, 543, 562, 564, 594, 600, 622, 630, 635, 670, 703, 730, 753, 758, 780], "ζ = 1/4*": [67, 97, 116, 121, 132, 141, 153, 161, 168, 203, 203, 216, 220, 241, 265, 270, 276, 286, 290, 292, 300, 302, 311, 315, 318, 337, 338, 365, 387, 405, 411, 411, 465, 476, 490, 498, 509, 516, 528, 535, 539, 552, 580, 596, 614, 627, 630, 646, 675, 709, 718, 747, 765, 778], "ζ = 1/2": [120, 120, 147, 147, 161, 161, 172, 172, 179, 179, 193, 193, 229, 229, 244, 244, 272, 272, 286, 286, 309, 309, 315, 315, 336, 336, 343, 343, 391, 391, 401, 401, 464, 464, 494, 494, 513, 513, 527, 527, 551, 551, 596, 596, 619, 619, 646, 646, 692, 692, 730, 730, 772, 772]}, "(ζ, ζ, 0)": {"ζ = 0": [0, 0, 0, 116, 117, 136, 140, 142, 172, 218, 222, 228, 248, 256, 261, 269, 272, 279, 286, 290, 293, 306, 307, 312, 319, 330, 351, 378, 395, 408, 417, 426, 448, 478, 502, 505, 511, 521, 530, 535, 542, 562, 565, 596, 600, 618, 631, 635, 670, 703, 733, 753, 756, 780], "ζ = 1/4*": [69, 92, 117, 141, 148, 152, 164, 170, 187, 194, 197, 218, 224, 233, 246, 268, 276, 279, 284, 296, 298, 305, 313, 319, 322, 332, 342, 350, 383, 400, 404, 429, 468, 478, 484, 492, 508, 512, 524, 531, 543, 551, 571, 582, 610, 618, 628, 644, 681, 709, 723, 749, 766, 781], "ζ = 1/2": [95, 95, 114, 114, 136, 136, 157, 157, 203, 203, 222, 222, 245, 245, 263, 263, 272, 272, 286, 286, 296, 296, 314, 314, 322, 322, 326, 326, 388, 388, 426, 426, 467, 467, 487, 487, 511, 511, 526, 526, 536, 536, 552, 552, 585, 585, 623, 623, 704, 704, 750, 750, 764, 764]}, "(0, 0, ζ)": {"ζ = 0": [0, 0, 0, 116, 117, 136, 139, 143, 172, 218, 221, 226, 248, 256, 261, 269, 271, 275, 286, 288, 291, 293, 307, 308, 319, 320, 332, 351, 394, 417, 420, 424, 477, 477, 504, 504, 518, 524, 533, 535, 562, 562, 594, 598, 614, 622, 634, 635, 670, 678, 703, 739, 755, 780], "ζ = 1/4*": [34, 35, 76, 98, 98, 146, 152, 155, 182, 201, 214, 217, 219, 249, 261, 266, 278, 281, 286, 290, 292, 304, 308, 315, 316, 318, 338, 340, 400, 416, 428, 431, 472, 472, 497, 497, 522, 528, 537, 537, 561, 562, 593, 598, 615, 620, 633, 634, 666, 671, 707, 730, 762, 778], "ζ = 1/2": [64, 64, 71, 71, 148, 148, 161, 161, 172, 172, 209, 209, 222, 222, 263, 263, 283, 283, 290, 290, 302, 302, 312, 312, 318, 318, 338, 338, 409, 409, 442, 442, 461, 461, 493, 493, 528, 528, 540, 540, 561, 561, 595, 595, 617, 617, 633, 633, 662, 662, 717, 717, 772, 772]}}, "density_of_states": {"bin_width_cm-1": 40, "percent_of_modes": [0, 1, 4, 7, 7, 7, 8, 12, 7, 4, 3, 5, 8, 7, 4, 5, 2, 4, 3, 4]}, "mean_frequency_cm-1": 395, "mean_frequency_by_element_cm-1": {"Sn": 210, "Ge": 261, "Mo": 253, "O": 471}, "debye_temperature_of_the_mean_frequency_K": 757, "widest_gap_cm-1": 0, "zero_point_energy_meV_per_atom": 73.4, "vibrational_free_energy_meV_per_atom": {"50 K": 73, "100 K": 72, "200 K": 66, "298 K": 52, "600 K": -23, "1000 K": -179}, "vibrational_entropy_J_per_K_mol_atoms": {"50 K": 0.6, "100 K": 3.1, "200 K": 9.9, "298 K": 16.3, "600 K": 31.0, "1000 K": 43.0}, "isochoric_heat_capacity_J_per_K_mol_atoms": {"50 K": 1.6, "100 K": 6.2, "200 K": 13.9, "298 K": 18.2, "600 K": 22.8, "1000 K": 24.1}, "isochoric_specific_heat_at_298_K_J_per_g_K": 0.428, "mean_on_site_force_constant_N_per_m": {"Sn": 406, "Ge": 348, "Mo": 455, "O": 238}, "rms_displacement_along_one_axis_at_298_K_Å": {"Sn": 0.054, "Ge": 0.055, "Mo": 0.052, "O": 0.07}, "rms_displacement_along_one_axis_at_0_K_Å": {"Sn": 0.029, "Ge": 0.033, "Mo": 0.03, "O": 0.052}, "rms_displacement_by_axis_at_298_K_Å": {"Sn": {"c": 0.049, "perpendicular to c": 0.056}, "Ge": {"c": 0.051, "perpendicular to c": 0.057}, "Mo": {"c": 0.048, "perpendicular to c": 0.054}, "O": {"c": 0.063, "perpendicular to c": 0.074}}}, "structure": {"cell": {"a": 4.611, "c": 9.27}, "sites": [["Sn", "2a", 0, 0, 0], ["Ge", "2a", 0, 0, 0.3343], ["Mo", "2a", 0, 0, 0.6681], ["O", "4c", 0.1869, 0.1869, 0.4921], ["O", "4c", 0.1931, 0.1931, 0.177], ["O", "4c", 0.2079, 0.2079, 0.832]], "relaxed_in": "r²SCAN", "starting_structure": "a calculated one from the Alexandria database"}, "ground_state": {"method": "r²SCAN", "program": "dft", "energy_above_hull_meV_per_atom": 84, "magnetic_order": "antiferromagnetic"}, "notes_on_the_results": {"notes": ["The optical frequencies at Γ are without the shift of the longitudinal modes, which takes none above the highest.", "The zone's boundary is listed only where a wave doubles the cell. The softest mode there has 38% of its kinetic energy on Sn, 24% on Mo, 19% on O and 18% on Ge, and moves the atoms mostly perpendicular to c. Sn moves furthest.", "The spectrum has no gap wider than 6 cm⁻¹.", "The forces are those of its calculated antiferromagnetic order at 0 K.", "The remaining notes are on the crystal's structure and ground state.", "In its magnetic order, a distortion strains the crystal by up to 0.6% and shifts atoms by up to 0.02 Å, which is averaged out in the structure that is given.", "Without a U, the gap in r²SCAN of a compound with moments on an open d shell can be several times too narrow."]}, "run_times": {"this_property": ["r²SCAN single point, 245 runs (spin-polarised): from 45 s (36 atoms, 160 k-points) to 5.4 min (72 atoms, 80 k-points) on 16 vCPUs, summing to 9.2 h.", "PBEsol+U single point, 2 runs (36 atoms, 24 k-points, spin-polarised): 30 to 34 s each on 4 vCPUs (AMD EPYC).", "PBEsol+U single point (36 atoms, 90 k-points, spin-polarised): 30 s on 16 vCPUs (AMD EPYC).", "PBEsol+U search for the lowest filling of the orbitals (36 atoms, 8 k-points, spin-polarised, light settings): 3.5 min on 4 vCPUs (AMD EPYC).", "PBEsol+U relaxation (36 atoms, 24 k-points, spin-polarised, 7 steps): 26 s on 16 vCPUs (AMD EPYC).", "PBEsol+U single point with band energies, 2 runs (36 atoms, 90 k-points, spin-polarised): 64 s (bands at 26 k-points) and 82 s (bands at 68 k-points) on 16 vCPUs (AMD EPYC).", "PBEsol+U DFPT permittivity and Born charges with their ground state (36 atoms, 32 k-points, further k-points of its own for the field's response, spin-polarised): 4.8 min on 16 vCPUs (AMD EPYC).", "phonopy, phonon spectrum and thermal properties from given force constants (18 atoms): 5 s on 4 vCPUs (AMD EPYC).", "phonopy, phonon density of states from given force constants (18 atoms): 2 s on 4 vCPUs (AMD EPYC).", "phonopy, phonon dispersion from given force constants (18 atoms): 2 s on 4 vCPUs (AMD EPYC).", "Together these used 150 vCPU-hours."]}}